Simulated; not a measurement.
{"material": "amorphous SiO₂/largely crystalline HfO₂ with an oxide layer of Sc", "family": "dipole layers between amorphous silica and largely crystalline hafnia", "design": {"dopant": "Sc", "codopant": null, "share": 50}, "added_cations_1e14_per_cm2": {"Sc": 7.26}, "method": "Learned potentials made this structure. NEP89 quenched the two films, and PET-MAD relaxed them, and then, with every mass set to 25 u, melted the middle of the stack at 5000 K, held it at 3200 K for 4.5 ps, cooled it to 1400 K in 9 ps and then to 100 K, and relaxed it. r²SCAN at 500 eV (PAW, Γ point, dipole correction) then relaxed it for up to 12 steps, towards 0.12 eV/Å. Atoms tagged 0 stayed where the potentials put them, and those tagged 2 moved as one body. The undoped stacks' and crystalline oxides' values were calculated beforehand in the DFT code, with the same PAW files. A threshold shift is the vacuum step of a blank, which is the same stack with a layer of HfO₂, less this stack's.", "check_against_measurements": "This method missed its check: for six elements, differences between mean shifts were 0.32 V off, where 0.25 was allowed and predicting no change gives 0.44. That supports a large change's direction, and not its size. The other quantities are unchecked. Measured with Sc alone, in other stacks: −0.05 V for a whole film of its oxide, with fixed charge taken out (Adachi et al., ECS Transactions 11(4), 157, 2007).", "limits": "There is no silicon channel, gate metal or fixed charge, and the layer was put at the interface by hand. The potentials have no explicit long-range electrostatics. PET-MAD's energies favour large dipoles more than r²SCAN's do, so it probably exaggerates differences between layers. The slab's free faces can set its gap. The melt's height is fixed by an assumed volume for each oxide, which the added thickness mostly repeats.", "note": "This is one small glass. Its step scatters from glass to glass by 0.6 to 1.2 V, depending on the layer, so only the mean of many is a prediction. A state's shares are as the DFT code divides it among the atoms, and another division would give other shares.", "zero_of_the_shifts": "The blank only adds HfO₂ to HfO₂, which should shift nothing, yet its vacuum step lies 0.26 ± 0.05 V from that of the stack with no layer, for an unknown cause. So the zero of these shifts is unsure by about that much, and those from the blank were mostly more negative than the measured ones. This layer's mean shift is negative from the blank and positive from the stack with no layer, so the calculation doesn't show which way it moves a threshold.", "threshold_shift_of_all_cells_V": {"mean": -0.062, "standard_error": 0.065, "cells": 127, "mean_from_the_stack_with_no_layer": 0.209}, "r2SCAN": {"vacuum_step_hafnia_less_silica_eV": -2.136, "slab_gap_eV": 3.985, "highest_filled_state_shares": {"O": 0.94, "Si": 0.03, "Hf": 0.0, "Sc": 0.04}, "lowest_empty_state_shares": {"O": 0.39, "Si": 0.0, "Hf": 0.59, "Sc": 0.02}, "threshold_shift_V": 0.643, "largest_force_left_eV_per_angstrom": 0.079, "dopants": {"Sc": {"effective_coordination_number": 4.92, "oxygen_bond_angstrom": 2.06, "share_of_its_oxygens_on_Si": 0.47, "share_of_its_oxygens_on_Hf": 0.57}}, "Si_O_Si_bridges": 38, "oxygens_on_one_Si": 20, "O_O_bonds": 0}, "HSE06_on_that_structure": {"vacuum_step_hafnia_less_silica_eV": -2.275, "slab_gap_eV": 5.054}, "structure_from_the_learned_potentials": {"cell_angstrom": [10.5, 10.5, 29.0], "elements": "O Si Si O O Si Si O O Si O O Si O O O O O Si O O O O O O O O O Si O O Si O O O Si Si O O O Si O O O Si O O Si O O Si Si Si O Si O O O O Si O O Si Si Si O Si Si O O O O Hf Hf O Hf Hf O O O Hf Hf O O O O O O O O O O Hf O O O Hf Hf Hf O O O O O O Hf O Hf O O O O O O O O O Hf Hf Hf O O O Hf O O O Hf O O Hf Hf Hf O O Hf O O Hf O O Hf O Hf Sc Sc O O Sc O Sc Sc O Sc O O Sc O Sc O O O O O", "tags": "10001011111010010011000010101010111011110000100001011100011010100010011012111211221212221212222112122111222112121122222121111112121121222211112211111111111111111111", "positions_angstrom": [[10.158, 0.296, 9.817], [2.773, 7.508, 6.243], [5.548, 6.995, 7.047], [3.584, 1.217, 7.988], [2.591, 0.622, 10.382], [3.217, 6.475, 8.753], [10.21, 4.447, 10.566], [10.024, 1.904, 16.834], [4.842, 10.068, 9.806], [6.194, 9.849, 10.725], [8.417, 2.33, 9.515], [2.497, 7.604, 7.842], [0.43, 1.732, 15.54], [8.548, 8.969, 6.085], [0.393, 4.509, 6.821], [8.26, 9.604, 13.652], [6.854, 7.806, 7.559], [10.115, 5.268, 9.184], [3.963, 0.896, 9.538], [6.117, 8.272, 11.049], [9.142, 8.653, 8.655], [6.147, 5.694, 6.285], [2.276, 0.732, 5.855], [8.913, 0.657, 7.622], [0.764, 5.111, 11.578], [10.33, 0.14, 5.478], [0.2, 2.918, 10.348], [8.212, 4.478, 7.529], [9.636, 1.67, 10.463], [4.796, 1.503, 5.705], [9.078, 1.492, 11.926], [2.027, 4.667, 6.775], [3.104, 6.666, 10.358], [1.927, 2.426, 15.75], [5.031, 2.068, 9.978], [0.05, 9.358, 9.075], [5.265, 3.656, 9.718], [3.096, 4.907, 15.48], [6.186, 0.06, 12.228], [3.124, 9.033, 11.932], [6.69, 4.342, 6.986], [7.545, 0.778, 5.361], [4.416, 7.71, 6.09], [2.776, 3.269, 6.365], [2.848, 3.386, 14.797], [5.593, 3.934, 8.128], [2.401, 5.958, 5.807], [9.656, 5.201, 7.637], [9.346, 6.672, 7.026], [6.956, 5.785, 12.803], [8.824, 0.057, 6.09], [2.681, 6.175, 14.453], [1.917, 9.833, 11.221], [1.101, 8.794, 10.168], [1.202, 10.078, 6.183], [2.55, 5.073, 8.263], [4.798, 6.534, 8.407], [10.068, 7.662, 16.116], [3.952, 4.243, 10.404], [6.364, 1.635, 6.118], [6.531, 4.383, 10.457], [6.475, 1.238, 7.701], [7.286, 4.486, 11.863], [3.366, 1.736, 6.472], [7.773, 1.135, 8.684], [0.888, 9.844, 7.773], [6.744, 10.114, 13.717], [8.456, 7.984, 7.351], [6.737, 3.186, 5.873], [1.125, 6.047, 14.16], [7.372, 10.495, 9.798], [1.851, 8.677, 5.589], [4.902, 3.345, 19.472], [4.682, 2.21, 23.213], [2.144, 3.708, 13.373], [0.973, 3.424, 19.494], [10.133, 6.258, 17.457], [2.931, 1.062, 23.637], [1.579, 1.701, 18.79], [8.256, 5.221, 17.889], [2.929, 10.128, 22.109], [6.434, 10.126, 22.108], [10.275, 2.386, 14.213], [4.682, 3.463, 21.631], [6.715, 0.921, 14.756], [6.434, 8.754, 23.578], [9.932, 8.752, 23.589], [8.193, 8.715, 21.626], [5.65, 9.083, 14.421], [2.929, 6.314, 23.638], [6.602, 7.427, 19.154], [4.682, 0.739, 21.822], [9.929, 4.873, 22.114], [8.181, 5.991, 21.818], [6.433, 1.061, 23.636], [2.938, 4.322, 19.843], [8.252, 8.758, 19.509], [4.681, 7.461, 23.21], [4.643, 8.573, 16.042], [1.173, 8.715, 21.626], [8.184, 3.465, 21.629], [9.726, 7.453, 18.989], [6.355, 9.869, 20.032], [3.634, 6.182, 13.104], [1.181, 0.742, 21.82], [2.928, 4.874, 22.116], [4.68, 5.988, 21.823], [2.922, 5.82, 18.28], [3.041, 9.742, 19.774], [6.433, 3.503, 23.584], [1.102, 4.778, 17.931], [8.184, 0.742, 21.818], [5.108, 9.599, 17.778], [9.981, 9.827, 20.045], [1.18, 3.464, 21.634], [2.927, 8.754, 23.578], [6.431, 6.313, 23.636], [8.184, 2.209, 23.211], [6.431, 4.875, 22.113], [6.312, 5.964, 17.792], [4.682, 8.713, 21.626], [4.454, 1.647, 18.571], [3.039, 7.116, 19.794], [6.181, 2.771, 14.499], [9.217, 5.199, 14.842], [6.807, 2.467, 18.965], [9.655, 2.366, 19.5], [8.183, 7.461, 23.209], [2.939, 7.576, 15.276], [9.927, 3.501, 23.587], [1.226, 8.842, 16.091], [7.476, 5.954, 14.704], [1.178, 7.462, 23.21], [1.548, 7.262, 17.68], [9.928, 6.309, 23.638], [9.932, 10.123, 22.111], [9.931, 1.058, 23.639], [1.179, 5.99, 21.822], [4.677, 8.418, 19.472], [4.435, 7.162, 17.67], [0.891, 10.306, 12.351], [8.254, 3.81, 19.499], [2.931, 3.504, 23.589], [1.18, 2.208, 23.216], [2.743, 4.938, 11.684], [9.817, 0.362, 13.302], [0.519, 0.084, 15.226], [4.714, 4.665, 17.967], [1.196, 8.469, 19.489], [4.261, 2.671, 14.587], [4.352, 7.645, 11.658], [10.086, 0.735, 18.411], [1.0, 9.767, 17.868], [0.085, 4.435, 13.543], [8.912, 4.5, 11.602], [6.538, 7.092, 16.144], [6.366, 0.58, 18.439], [6.574, 4.424, 15.567], [2.932, 0.421, 18.078], [3.085, 9.844, 16.296], [8.186, 10.218, 18.151], [9.966, 4.807, 20.044], [6.423, 4.759, 19.972], [6.854, 3.222, 12.767]]}, "structure_after_r2SCAN": {"cell_angstrom": [10.5, 10.5, 29.0], "elements": "O Si Si O O Si Si O O Si O O Si O O O O O Si O O O O O O O O O Si O O Si O O O Si Si O O O Si O O O Si O O Si O O Si Si Si O Si O O O O Si O O Si Si Si O Si Si O O O O Hf Hf O Hf Hf O O O Hf Hf O O O O O O O O O O Hf O O O Hf Hf Hf O O O O O O Hf O Hf O O O O O O O O O Hf Hf Hf O O O Hf O O O Hf O O Hf Hf Hf O O Hf O O Hf O O Hf O Hf Sc Sc O O Sc O Sc Sc O Sc O O Sc O Sc O O O O O", "tags": "10001011111010010011000010101010111011110000100001011100011010100010011012111211221212221212222112122111222112121122222121111112121121222211112211111111111111111111", "positions_angstrom": [[10.164, 0.289, 9.822], [2.773, 7.508, 6.243], [5.548, 6.995, 7.047], [3.584, 1.217, 7.988], [2.62, 0.62, 10.367], [3.217, 6.475, 8.753], [10.29, 4.411, 10.519], [10.115, 2.25, 16.675], [4.88, 10.073, 9.831], [6.258, 9.93, 10.733], [8.423, 2.336, 9.505], [2.497, 7.604, 7.842], [0.566, 2.04, 15.421], [8.548, 8.969, 6.085], [0.393, 4.509, 6.821], [8.378, 9.777, 13.618], [6.854, 7.806, 7.559], [10.115, 5.268, 9.184], [3.992, 0.902, 9.527], [6.242, 8.373, 11.118], [9.142, 8.653, 8.655], [6.147, 5.694, 6.285], [2.276, 0.732, 5.855], [8.913, 0.657, 7.622], [0.874, 5.081, 11.493], [10.33, 0.14, 5.478], [0.261, 2.895, 10.243], [8.212, 4.478, 7.529], [9.666, 1.687, 10.42], [4.796, 1.503, 5.705], [9.142, 1.582, 11.902], [2.027, 4.667, 6.775], [3.123, 6.718, 10.345], [2.068, 2.695, 15.684], [5.064, 2.07, 9.978], [0.05, 9.358, 9.075], [5.336, 3.655, 9.718], [3.203, 5.209, 15.428], [6.304, 0.262, 12.159], [3.156, 9.057, 11.932], [6.69, 4.342, 6.986], [7.545, 0.778, 5.361], [4.416, 7.71, 6.09], [2.776, 3.269, 6.365], [3.027, 3.646, 14.787], [5.593, 3.934, 8.128], [2.401, 5.958, 5.807], [9.656, 5.201, 7.637], [9.346, 6.672, 7.026], [7.226, 5.898, 12.716], [8.824, 0.057, 6.09], [2.87, 6.404, 14.276], [1.951, 9.837, 11.197], [1.118, 8.801, 10.164], [1.202, 10.078, 6.183], [2.55, 5.073, 8.263], [4.798, 6.534, 8.407], [10.255, 7.994, 15.777], [4.046, 4.282, 10.397], [6.364, 1.635, 6.118], [6.618, 4.375, 10.458], [6.475, 1.238, 7.701], [7.411, 4.531, 11.836], [3.366, 1.736, 6.472], [7.773, 1.135, 8.684], [0.888, 9.844, 7.773], [6.87, 10.309, 13.63], [8.456, 7.984, 7.351], [6.737, 3.186, 5.873], [1.335, 6.292, 13.902], [7.421, 10.488, 9.77], [1.851, 8.677, 5.589], [5.148, 3.502, 19.135], [4.944, 2.346, 22.871], [2.352, 3.907, 13.35], [1.214, 3.586, 19.163], [10.355, 6.418, 16.969], [3.193, 1.198, 23.296], [1.794, 1.851, 18.475], [8.516, 5.406, 17.632], [3.191, 10.263, 21.768], [6.696, 10.262, 21.766], [10.44, 2.671, 14.07], [4.944, 3.599, 21.29], [6.806, 1.076, 14.737], [6.696, 8.889, 23.236], [10.194, 8.888, 23.248], [8.455, 8.851, 21.285], [5.8, 9.206, 14.196], [3.192, 6.45, 23.297], [6.815, 7.576, 18.872], [4.944, 0.874, 21.481], [10.191, 5.008, 21.772], [8.443, 6.127, 21.477], [6.695, 1.197, 23.294], [3.183, 4.471, 19.493], [8.491, 8.881, 19.161], [4.943, 7.596, 22.868], [4.805, 8.775, 15.811], [1.436, 8.85, 21.285], [8.446, 3.601, 21.288], [9.947, 7.61, 18.57], [6.622, 10.047, 19.695], [3.89, 6.272, 13.001], [1.443, 0.878, 21.479], [3.19, 5.01, 21.775], [4.942, 6.124, 21.482], [3.138, 5.948, 17.884], [3.285, 9.889, 19.496], [6.695, 3.638, 23.243], [1.305, 4.944, 17.599], [8.446, 0.877, 21.476], [5.296, 9.768, 17.518], [10.217, 9.953, 19.717], [1.443, 3.599, 21.292], [3.19, 8.89, 23.236], [6.694, 6.449, 23.295], [8.446, 2.344, 22.87], [6.694, 5.011, 21.772], [6.566, 6.086, 17.489], [4.945, 8.849, 21.285], [4.707, 1.79, 18.292], [3.246, 7.26, 19.411], [6.39, 2.991, 14.598], [9.551, 5.503, 14.968], [7.061, 2.653, 18.497], [9.915, 2.485, 19.293], [8.445, 7.596, 22.868], [3.125, 7.838, 14.992], [10.189, 3.636, 23.246], [1.433, 9.078, 15.8], [7.806, 6.263, 14.568], [1.44, 7.597, 22.869], [1.762, 7.416, 17.268], [10.19, 6.445, 23.297], [10.194, 10.258, 21.77], [10.194, 1.193, 23.297], [1.441, 6.125, 21.481], [4.907, 8.549, 19.163], [4.676, 7.296, 17.324], [0.945, 10.31, 12.345], [8.524, 3.94, 19.152], [3.194, 3.639, 23.247], [1.443, 2.344, 22.874], [2.863, 5.058, 11.625], [9.933, 0.506, 13.278], [0.656, 0.404, 15.128], [4.948, 4.8, 17.634], [1.402, 8.57, 19.144], [4.479, 2.989, 14.711], [4.445, 7.75, 11.558], [10.308, 0.891, 18.143], [1.248, 9.923, 17.611], [0.28, 4.634, 13.463], [9.034, 4.465, 11.596], [6.875, 7.359, 15.945], [6.624, 0.732, 18.073], [6.881, 4.746, 15.481], [3.167, 0.578, 17.82], [3.298, 10.097, 16.007], [8.442, 10.353, 17.814], [10.217, 4.948, 19.72], [6.683, 4.882, 19.638], [6.921, 3.341, 12.816]]}, "run_times": ["melt and quench of 2 cells with the learned potential PET-MAD, 64 runs (164 atoms): 3,988 to 5,623 s each on 4 vCPUs (AMD EPYC).", "r²SCAN relaxation, 127 runs (164 atoms): 100 to 1,087 s each on 16 vCPUs (AMD EPYC, Intel Xeon).", "HSE06 single point, 4 runs (164 atoms): 388 to 533 s each on 16 vCPUs (AMD EPYC)."]}